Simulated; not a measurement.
{"formula": "CeIn3", "space_group": "Pm-3m", "property": "relaxed structure and ground state", "method": {"name": "PBE", "program": "VASP 6.6.1", "in_general": "The crystal is relaxed with density functional theory in VASP, a plane-wave PAW code, using PBE, a GGA functional, with spin. DFT starts from a learned potential's guess (PET-MAD or PET-OMat) where that lies near the starting structure, and from the starting structure too where the guess goes far. A few collinear magnetic orders are tried wherever a moment survives, and the relaxation keeps the starting symmetry unless such an order lowers it. All this is at 0 K, for perfectly ordered crystals, without zero-point energy, spin–orbit coupling, a Hubbard U or long-range dispersion forces. VASP gives the energies, forces and stresses, and our own optimiser moves the atoms and the cell, with the stress corrected for the finite cutoff."}, "notes": ["Ce's 4f electrons are in the valence. Functionals often place such levels poorly, and we haven't tested PBE on them."], "values": {"volume_Å3_per_atom": 26.25, "density_g_per_cm3": 7.66, "formation_energy_eV_per_atom": -0.42, "band_gap_eV": 0.0, "magnetic_order": "antiferromagnetic", "net_spin_moment_μB_per_formula_unit": 0.0, "largest_atomic_spin_moment_μB": 0.8}, "structure": {"cell": {"a": 4.718}, "sites": [["Ce", "1a", 0, 0, 0], ["In", "3c", 0, 0.5, 0.5]], "relaxed_in": "PBE", "starting_structure": "a measured one from the Crystallography Open Database", "before_relaxation": {"space_group": "Pm-3m", "cell": {"a": 4.691}, "sites": [["Ce", "1a", 0, 0, 0], ["In", "3c", 0, 0.5, 0.5]]}}, "measured": ["Measured at an unlisted temperature: a = 4.691 Å (Moshopoulou et al., Acta Crystallographica B, 2006; COD 2100455). The relaxed volume is 1.7% larger."], "notes_on_the_results": {"notes": ["Relaxed CeIn₃: space group Pm-3m, 4 atoms in the primitive cell, 26.25 Å³ per atom, 7.66 g/cm³", "Neighbours: Ce has 12 In at 3.34 Å [cuboctahedron]. In has 4 Ce at 3.34 Å and 8 In at 3.34 Å [cuboctahedron].", "Formation energy: −0.420 eV per atom, from fcc Ce (space group Fm-3m) and tetragonal In (space group I4/mmm).", "Magnetism: antiferromagnetic, with no net moment. Spins are opposed in 1/3 of the Ce–Ce pairs at 4.72 Å and in 2/3 at 6.67 Å. The spins form alternating (100) layers, 4.7 Å apart. The moments within atomic spheres, whose radii are about 0.4 of each atom's shortest bond and so grow with it, are Ce ±0.80 μB.", "This is the lowest state found from six collinear starts. On the structure relaxed from parallel spins, rougher runs with fewer k-points give the states these energies in meV per Ce, by the share of Ce–Ce pairs that are opposed: parallel, 0; this order (1/3 at 4.72 Å), +2.4; 2/3 at 4.72 Å, +4.9; 5/6 at 4.72 Å, +10.2; all at 4.72 Å, +13.8. With the full k-points, and relaxed only where that promised a gain, this state lies 12.2 meV per Ce below parallel spins. This order promised next to none, so its structure is the one to which the parallel start relaxed. The list leaves out the state without moments, which lies at +49.", "Band gap (PBE): none, so it is a metal. The density of states at the Fermi level, averaged over about 0.1 eV, is 1.57 per eV per atom."]}, "run_times": {"this_calculation": ["VASP, PBE single point, 7 runs: from 17 s (4 atoms, 256 k-points, light settings) to 5.1 min (8 atoms, 512 k-points, spin-polarised) on 16 vCPUs, summing to 10 min.", "VASP, PBE single point (16 atoms, 64 k-points, spin-polarised, light settings): 2.5 min on 32 vCPUs (Intel Xeon).", "The learned potential PET-OMat, finite-difference Hessian to precondition DFT's relaxation, 3 runs (4 atoms): 9 to 11 s each on 4 vCPUs (AMD EPYC), summing to 30 s.", "VASP, PBE relaxation, 3 runs (4 atoms, spin-polarised, 2 steps): from 64 s (1,024 k-points) to 1.9 min (256 k-points) on 16 vCPUs, summing to 4.1 min.", "VASP, PBE single point with band energies (8 atoms, 512 k-points, bands at 65 k-points, spin-polarised): 6.2 min on 16 vCPUs (AMD EPYC).", "Together these used 6.9 vCPU-hours."]}}